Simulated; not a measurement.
{"formula": "La2NiGaSi2", "space_group": "Imm2", "property": "plasma frequency and Fermi velocity", "method": {"name": "r²SCAN", "program": "The DFT code and BoltzTraP2 26.3.1", "known_error": "In our tests on 28 metals, its plasma frequencies missed the measured ones by 13% in the median and were mostly too high, most of all in the magnets Fe and FeSn, at 1.7 and 2.6 times the measured."}, "notes": ["BoltzTraP2 interpolated the bands from 711 irreducible k-points. The sums over the Fermi surface are at 300 K, without spin–orbit coupling. The plasma frequency is Drude's, unscreened. All electrons are taken to have one mean free path λ, which isn't calculated. Correlations that make electrons heavier are left out."], "structure": {"cell": {"a": 4.267, "b": 4.19, "c": 14.453}, "sites": [["La", "2a", 0, 0, 0], ["La", "2b", 0, 0.5, 0.2597], ["Ni", "2a", 0, 0, 0.4187], ["Ga", "2b", 0, 0.5, 0.6711], ["Si", "2a", 0, 0, 0.5783], ["Si", "2b", 0, 0.5, 0.8422]], "relaxed_in": "r²SCAN", "starting_structure": "a calculated one, made by putting other elements into a structure from the Materials Project or the Crystallography Open Database and relaxing it with the learned potential PET-OMat"}, "values": {"plasma_frequency_eV": 2.67, "rms_fermi_velocity_1e5_m_per_s": 3.47, "resistivity_times_mean_free_path_1e-16_ohm_m2": 26.0, "lowest_plasma_frequency_eV": 2.22, "highest_plasma_frequency_eV": 3.1, "resistivity_times_mean_free_path_along_best_axis_1e-16_ohm_m2": 20.3, "resistivity_times_mean_free_path_along_worst_axis_1e-16_ohm_m2": 33.3}, "ground_state": {"method": "r²SCAN", "program": "dft", "energy_above_hull_meV_per_atom": 43, "magnetic_order": "none"}, "notes_on_the_results": {"notes": ["The plasma frequency is 3.10 eV along b, 2.63 along a and 2.22 along c, with a root mean square of 2.67. On their own k-mesh, these sums have 0.49 states per eV and atom at the Fermi level.", "The resistivity times λ is 20.3 × 10⁻¹⁶ Ω m² along b, 27.6 along a and 33.3 along c, with a harmonic mean of 26.0."]}, "run_times": {"this_property": ["r²SCAN single point with band energies (6 atoms, 336 k-points, bands at 110 k-points): 25 s on 4 vCPUs (AMD EPYC).", "r²SCAN single point with band energies, 4 runs (6 atoms, 336 k-points): from 14 s (bands at 278 k-points) to 23 s (bands at 711 k-points) on 16 vCPUs (AMD EPYC), summing to 71 s.", "BoltzTraP2, band interpolation and Boltzmann transport, 3 runs (6 atoms): from 3 s (4 bands, 110 irreducible k-points) to 5 s (5 bands, 711 irreducible k-points) on 4 vCPUs (AMD EPYC), summing to 12 s.", "Together these used 21 vCPU-minutes."]}}